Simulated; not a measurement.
{"formula": "Bi6MgO8(SO4)2", "space_group": "C2", "property": "doping limits", "method": {"name": "r²SCAN supercells of the charged native defects, at one k-point, corrected for their size, and set against HSE06's band edges", "program": "VASP 6.6.1, with our DFT code for the band edges and the permittivity, and pydefect 0.10.1 for the correction", "known_error": "Where two crystals' limits differed by 0.75 eV or more, the one with the lower value had reached the higher measured carrier density in 26 of 26 p-type pairs, mostly against three oxides, and 36 of 47 n-type ones, and in wide gaps the limits can be too hopeful by 0.7 eV or more."}, "notes": ["The limits are from vacancies of Bi, Mg, S and O; the vacancy of a whole SO₄ ion; interstitial Bi, Mg, S and O; the antisites O on Mg, O on Bi, O on S, Mg on O, Bi on O, Bi on Mg, S on O, S on Mg, Mg on Bi and Mg on S. Of the sites of O, only three were calculated. Net charges are in brackets, with any spin. With its electrons paired, each is taken at its usual charges, or, if it has none, at growing charges of both signs, up to one that is too great for it, and beyond 4 only as far as its ions' full charges lead. Unpaired electrons are tried where one of those states has a level for them. A listed state needn't be the defect's stable one anywhere in the gap, and at a high charge may include carriers that the host traps beside it. No molecular ion was calculated as an interstitial. The supercell has 75 atoms, and its images lie 11.3 Å apart. There, at one mean-value k-point, away from Γ, VASP relaxed 211 defect structures with PBEsol, and then, with r²SCAN, each defect's best at each charge that it held. A relaxation stops, often at its first step in the second functional, once it is predicted to gain under 4 meV more in the first or 8 meV in the second, and that gain is counted. One that runs out of steps may have up to 50 meV left. The size correction (after Kumagai and Oba) uses a static permittivity of 13 to 28 by axis.", "A limit is the Fermi level at which the first of these native defects costs nothing, and says nothing of whether a dopant dissolves or is shallow.", "The remaining notes are on the crystal's structure and ground state.", "With spin–orbit coupling a gap in r²SCAN is usually too narrow, so it needn't be nearer the real one than the gap without."], "values": {"host_band_gap_eV": 4.3, "p_type_limit_above_valence_band_eV": 1.32, "n_type_limit_below_conduction_band_eV": null, "growth_for_these_limits": "the best for each doping"}, "structure": {"cell": {"a": 15.557, "b": 5.543, "c": 11.347, "beta": 131.85}, "sites": [["Bi", "4c", 0.0221, 0, 0.6947], ["Bi", "4c", 0.1535, 0.5054, 0.6457], ["Bi", "4c", 0.1608, 0.5787, 0.9906], ["Mg", "2a", 0, 0.9898, 0], ["S", "4c", 0.142, 0.4674, 0.2733], ["O", "2b", 0, 0.2774, 0.5], ["O", "2b", 0, 0.7558, 0.5], ["O", "4c", 0.0696, 0.4965, 0.3145], ["O", "4c", 0.093, 0.9313, 0.9436], ["O", "4c", 0.1061, 0.2437, 0.1776], ["O", "4c", 0.1192, 0.6775, 0.1723], ["O", "4c", 0.1622, 0.7286, 0.8111], ["O", "4c", 0.1729, 0.2339, 0.8141], ["O", "4c", 0.2348, 0.9551, 0.5871]], "relaxed_in": "r²SCAN", "starting_structure": "a guess, made by putting other elements into another crystal's structure, and relaxing or resizing it with learned potentials"}, "ground_state": {"method": "r²SCAN", "program": "our DFT code", "energy_above_hull_meV_per_atom": 0, "magnetic_order": "none"}, "notes_on_the_results": {"notes": ["Aligned by the mean electrostatic potential, HSE06's valence-band top lies 0.55 eV below r²SCAN's, and its conduction-band bottom 0.23 eV above r²SCAN's, whose gap is 3.52 eV with the supercell's settings. These values leave out spin–orbit coupling, which narrows the ground state's gap by 0.33 eV. The chemical potentials are bounded by the crystal's competing phases, calculated in our DFT code with r²SCAN at 0 K, and by O₂ at 1000 K and 1 bar, with free energies from CODATA and the NIST-JANAF tables. Any lower form of its own formula is ignored.", "p-type limit: 1.32 eV, counted from the valence-band top into the gap. With the Fermi level there, the O vacancy (2+) costs nothing. This is in the growth that favours p-type doping most, with chemical potentials, counted from the elements at 0 K, of −1.79 eV for Bi, −5.20 eV for Mg, −3.14 eV for S and −1.10 eV for O, in equilibrium with O₂ gas at 1000 K and 1 bar, solid Bi₂O₂(SO₄) from OQMD and solid MgSO₄ from the Materials Project.", "In that growth, with the Fermi level at the valence-band top, the formation energies, in the order in which the donors would pin it, are −2.64 eV for the O vacancy (2+), −1.02 eV for Bi on Mg (+), −1.72 eV for Bi on Mg (2+, spin 1/2), −1.59 eV for the SO₄ vacancy (2+), −2.27 eV for Bi on Mg (3+), −4.46 eV for S on O (6+), −3.23 eV for Bi on O (5+), −2.54 eV for Mg on O (4+), −1.92 eV for S on Mg (4+), −0.91 eV for interstitial Mg (2+), −1.24 eV for interstitial Bi (3+), −1.80 eV for S on O (5+, spin 1/2), −1.02 eV for Bi on O (4+, spin 1/2), −0.93 eV for interstitial S (4+), −1.12 eV for interstitial Bi (5+), −0.62 eV for Bi on O (3+), −0.53 eV for S on O (4+), −0.01 eV for Mg on O (3+, spin 1/2), 0.72 eV for Mg on O (2+), 0.36 eV for the O vacancy (+, spin 1/2), 1.19 eV for interstitial S (3+, spin 1/2), 0.93 eV for interstitial Bi (2+, spin 1/2), 2.93 eV for interstitial S (6+), 1.57 eV for S on O (3+, spin 1/2), 3.94 eV for O on Bi (4+, spin 1/2), 2.15 eV for O on Mg (2+), 2.29 eV for Bi on O (2+, spin 1/2), 5.82 eV for O on S (5+, spin 1/2), 3.51 eV for O on Bi (3+, spin 1), 2.60 eV for S on O (2+), 5.68 eV for O on S (4+, spin 1), 4.55 eV for O on S (3+, spin 1/2), 1.77 eV for the SO₄ vacancy (+, spin 1/2), 4.10 eV for O on Bi (2+, spin 1/2), 2.65 eV for interstitial Mg (+, spin 1/2), 5.46 eV for O on S (2+, spin 1), 3.00 eV for O on Mg (+, spin 1/2), 4.66 eV for Bi on O (+), 4.70 eV for O on Bi (+) and 6.56 eV for O on S (+, spin 1/2). Where a defect costs more at a greater charge, by these energies it never takes that charge with the Fermi level in the gap. For a lower form of interstitial Bi (5+), a lower form of interstitial S (6+), a lower form of S on O (4+), a lower form of S on O (6+) and a lower form of S on Mg (4+) there is only a rough estimate from PBEsol, by which each would pin the Fermi level later. Around the O vacancy (2+), its 4 nearest Bi (at first 2.18 to 2.52 Å away) move about 0.2 Å outwards, and its nearest O (at first 2.65 Å away) moves about 0.55 Å inwards.", "n-type limit: not settled, since the whole cell rearranged around one form of O on Mg (4−), which might pin first. The structures that did settle put it at 0.93 eV or more, counted from the conduction-band bottom into the gap. With the Fermi level at that value, the Bi vacancy (3−) and Mg on S (4−) cost nothing. This is with chemical potentials, counted from the elements at 0 K, of −0.15 eV for Bi, −4.36 eV for Mg, −0.81 eV for S and −2.06 eV for O, in equilibrium with solid Bi₁₄O₂₀(SO₄) from the Materials Project and solid Bi₂O₂S from the Materials Project.", "In that growth, with the Fermi level at the conduction-band bottom, the formation energies, in the order in which the acceptors would pin it, are −2.78 eV for the Bi vacancy (3−), −3.70 eV for Mg on S (4−), −1.77 eV for the Mg vacancy (2−), −3.98 eV for the S vacancy (6−), −1.97 eV for O on Mg (4−), −0.89 eV for interstitial O (2−), −1.08 eV for Mg on S (3−, spin 1/2), −1.77 eV for the S vacancy (5−, spin 1/2), −0.21 eV for Mg on Bi (−), −1.11 eV for O on S (6−), 0.07 eV for O on Bi (3−), 0.09 eV for O on Mg (3−, spin 1/2), 0.37 eV for O on S (5−, spin 1/2), 0.34 eV for S on O (2−), 1.82 eV for O on S (4−), 1.67 eV for S on O (3−, spin 1/2), 1.31 eV for O on Mg (2−), 2.16 eV for Bi on O (3−), 2.10 eV for O on Bi (2−, spin 1/2), 3.70 eV for O on S (3−, spin 1/2), 2.63 eV for Bi on O (2−, spin 1/2), 1.55 eV for interstitial O (−, spin 1/2), 1.62 eV for S on O (−, spin 1/2), 6.51 eV for Mg on O (4−), 2.09 eV for the Mg vacancy (−, spin 1/2), 6.35 eV for Mg on O (3−, spin 1/2), 5.28 eV for Mg on O (2−), 2.80 eV for Bi on O (−), 3.16 eV for O on Mg (−, spin 1/2), 6.70 eV for O on S (2−), 4.90 eV for O on Bi (−), 5.96 eV for Mg on O (−, spin 1/2) and 9.09 eV for O on S (−, spin 1/2). Where a defect costs more at a greater charge, by these energies it never takes that charge with the Fermi level in the gap. For O on Bi (5−), O on S (8−), a lower form of Mg on O (4−), Mg on O (5−) and S on O (4−) there is only a rough estimate from PBEsol, by which each would pin the Fermi level later. Around the Bi vacancy (3−), its 3 nearest O (at first 2.11 to 2.21 Å away) move about 0.25 Å outwards.", "HSE06 often falls short in a gap this wide. DD-RSH-CAM, a hybrid whose exact exchange follows the crystal's screening in r²SCAN, puts the band edges 5.4 eV apart, by our DFT code and without spin–orbit coupling. In oxides that is often 0.5 eV or more too wide. With its edges in place of HSE06's, the same defects would give a p-type limit of 2.05 eV. In our tests on four oxides and nitrides, published n-type limits lay within about 0.2 eV of DD-RSH-CAM's, and three p-type ones between the two hybrids'.", "Interstitial Bi (4+), interstitial S (5+), O on Mg (4+), S on O (8+), S on O (+), S on O (7+) and S on Mg (3+) are left out, since each doesn't hold that charge here, and takes electrons from the valence band or from distant atoms. Whether a defect holds a charge was tested only in PBEsol or r²SCAN, so a state that is left out might be held with the Fermi level between r²SCAN's band edge and HSE06's. A hole or an electron in a wide orbital that is made of a band's own states is taken to move with that band's edge from r²SCAN to HSE06. The formation energies above include that change, which is 0.55 eV for O on Bi (4+, spin 1/2) and 0.55 eV for the Mg vacancy (−, spin 1/2).", "The remaining notes are on the crystal's structure and ground state.", "Without spin–orbit coupling, a wide gap in r²SCAN of an oxide of Bi is typically within about 10% of the measured edge of absorption."]}, "run_times": {"this_property": ["Our DFT code, r²SCAN single point (25 atoms, 24 k-points): 19 s on 4 vCPUs (Intel Xeon).", "Our DFT code, HSE06 single point with band energies (25 atoms, 24 k-points, bands at 1 k-point): 2.5 min on 16 vCPUs (Intel Xeon).", "Our DFT code, r²SCAN single point with band energies (25 atoms, 72 k-points, bands at 4 k-points): 15 s on 16 vCPUs (Intel Xeon).", "Our DFT code, r²SCAN DFPT Γ-point phonons, permittivity and Born charges with their ground state (25 atoms, 24 k-points, further k-points of its own for the field's response): 2.3 min on 16 vCPUs (Intel Xeon).", "pydefect, finite-size charge corrections, 292 runs: 2 to 4 s each on 4 vCPUs, summing to 13 min.", "Our DFT code, r²SCAN DFPT permittivity and Born charges with their ground state (25 atoms, 24 k-points, further k-points of its own for the field's response): 30 s on 16 vCPUs (AMD EPYC).", "Our DFT code, RPA@r²SCAN dielectric matrix at one q-point with its ground state (25 atoms, 3 k-points, 1,520 empty bands, 150 eV screening cutoff): 81 s on 16 vCPUs (AMD EPYC).", "Our DFT code, DD-RSH-CAM single point (25 atoms, 24 k-points): 2.9 min on 16 vCPUs (AMD EPYC).", "Our DFT code, DD-RSH-CAM's screened stand-in single point with band energies (25 atoms, 24 k-points, bands at 1 k-point): 3.5 min on 16 vCPUs (AMD EPYC).", "Its runs, timed or not, include those on the perfect crystal, and any on an element, but not those behind its hull of competing phases."]}}